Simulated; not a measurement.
{"property": "capture of carriers at a defect's level", "host": "Hf₀.₅Zr₀.₅O₂ in hafnia's polar orthorhombic form, with Hf and Zr in alternate (001) planes", "formula": "HfZrO4", "space_group": "Pc", "defect": "Al on a site of Zr next to W on a site of Hf", "symbol": "Al_Zr–W_Hf", "level": "(+1/0)", "series": ["Capture at the levels of Al_Zr–W_Hf in Hf₀.₅Zr₀.₅O₂ in hafnia's polar orthorhombic form, with Hf and Zr in alternate (001) planes", "Capture at the (+1/0) level of Al_Zr in Hf₀.₅Zr₀.₅O₂ in hafnia's polar orthorhombic form, with Hf and Zr in alternate (001) planes, alone and with a neighbouring defect", "Capture at the (+1/0) level of W_Hf in Hf₀.₅Zr₀.₅O₂ in hafnia's polar orthorhombic form, with Hf and Zr in alternate (001) planes, alone and with a neighbouring defect"], "method": "Every value is calculated by DFT, and not measured, in our plane-wave PAW DFT code. Each is under its method's name: the screened hybrid HSE06; DD-r²SCAN, which is r²SCAN with a share of 1/ε∞ = 0.205 of unscreened exact exchange; the middle-range hybrid HISS; or plain r²SCAN, whose gap is too narrow. The cell has 144 sites, on r²SCAN's lattice, with one mean-value k-point and smooth cutoffs centred on 510 eV (HSE06 and HISS) and 540 eV (DD-r²SCAN and r²SCAN). Each charge's start came from a search of many sites, shapes and spins in r²SCAN and HSE06, on an earlier build. HSE06 relaxed those starts. To find two states that a downhill path joins, one charge's structure is then given the other charge and relaxed. Each method relaxed both states at those spins, and followed each along the line through the minima, with closed shells kept unpolarised. Lower electronic states were searched for at both minima's structures, and not at the other points. The points take a looser SCF tolerance than the default, which moved a test's energy by under 0.2 meV. Where the carrier leaves its orbital on the defect, the difference of the two curves is extended as a straight line. Levels have Kumagai and Oba's correction (Phys. Rev. B 89, 195205), and count from that method's own band edges. The ions beyond the cell are added, as a second vibration that a point charge displaces, to the relaxation energies, Huang–Rhys factors, light, barriers and cross-sections. Cross-sections follow Alkauskas, Yan and Van de Walle (Phys. Rev. B 90, 075202), on each method's anharmonic curves. All take HSE06's electron–phonon coupling with the bands within 26 meV of the edge, uncorrected for the cell's charge, and a point charge's Sommerfeld factor at HSE06's harmonic mean mass. That analysis is by our own code. There is no spin–orbit coupling, dispersion term, vibrational entropy or narrowing of the gap by vibrations.", "lab_check": {"result": "This kind missed most of the marks that were set before it was compared with measurements. Only its levels passed. The figures are HSE06's, mostly for Si, Ge and GaN, and no gate oxide or silicon nitride was checked.", "levels": "Passed in HSE06 and DD-r²SCAN, and missed in the other two. 55 of 57 were found, and missed by 0.13 eV on average (10% of the gap), and by up to 0.67. DD-r²SCAN's missed by 0.13, HISS's by 0.18 and r²SCAN's by 0.28. Differences within a host missed by 0.14 eV, which is 90% of their mean size, though those over 0.2 eV had the right sign in 93% of pairs. The only three in oxides (Ga₂O₃ and ZnO) were all about 0.4 eV too shallow (34 to 71% of their depth). HSE06's gaps of GaN and AlN are 8% too narrow, and the other hybrids' 5 to 16% too wide. Oxides' gaps may be further off.", "relaxation_energies": "Missed. 20 were too large by 0.17 eV on average (53% of the measured mean), as an offset and not a factor, and the other hybrids' were larger still. In GaN about 0.07 eV of that comes from how the measured ones are defined. Changes within a host were good to 28%, and those over 0.1 eV had the right sign in 96% of pairs. Ten phonon energies were 37% too low, largely as they leave out the ions beyond the cell.", "light": "Missed. All 16 energies were too low, by 0.45 eV on average (17%; DD-r²SCAN's missed by 12% and HISS's by 11%) and by up to 1.3 in ZnO, though changes over 0.2 eV within a host all had the right sign. Ten widths in GaN were within 11% on average, but their order was unreliable.", "cross_sections": "Missed badly. 30 of 44 got a value. The 16 that release under three times their relaxation energy were off by a median factor of 10, and by up to 10⁵. The other 14 were off by a median factor of about 6,000, and by up to 10¹⁰ or more, nearly all too low, as were all 7 at attractive centres.", "barriers": "Missed. The cross-sections' own had a value for only 11, which missed by 0.02 eV on average, or as much as their size. Of the 16 classical barriers on the curves, 8 were under 0.1 eV, and the rest were 0.12 to 2.3 eV. So a high barrier or a small cross-section here doesn't show that the real capture is slow."}, "known_error": "A random sample, of 69 levels of 25 defects, was repeated in HSE06 in a cell about twice as large, at one k-point. In gaps over 2 eV the levels moved by 0.3% of the gap on average, the relaxation energies by 1.5% of their mean and the barriers by 5% of theirs. In narrower gaps those were 1.3%, 7% and 27%, the last mostly in a few cases. Cross-sections typically moved under twofold, but at worst by over 10⁵ (in Ge). By the later, fuller set of those repeats, about one in nine distances between the minima, and one in seven Huang–Rhys factors, moved by 10% or more. Searching 26 crossings in all coordinates changed their barriers by about 20% of their mean, and lowered 5 by over 0.1 eV. In a small cell, VASP's HSE06 repeated 172 sums of the two relaxation energies to 0.3% of their mean in the wider gaps, and to 0.5% in the narrower. In one more it ended in another electronic state, and was 55% higher. A barrier that rests on an extended curve is rough. Searching 61 defects again, with three times the random moves, found a lower state at 7 of their 183 stable charges (4%).", "definitions": "Q is the mass-weighted distance along the straight line from the higher charge's minimum (x = 0) to the lower's (x = 1). A charge's relaxation energy is its energy at the other's structure above its own minimum. Its phonon energy is from the cell's curvature along Q about that minimum, and its Huang–Rhys factor counts the phonons in its relaxation. A barrier on the curves is the least classical energy at which the two states meet, with the carrier at its band's edge. Tunnelling or a crossing off the line can make a real activation energy far lower, and a repulsive centre's field adds to it. Marcus's is (released − λ)²/4λ, for the mean relaxation energy λ, where the two are within twofold. A capture is inverted if it releases more than the final charge's relaxation energy. Light's energies are vertical ones, between the level and that band's edge. They're given where they lie in the gap and both charges keep the carrier on the defect, and don't show that it glows. A width is at half height, for a Gaussian. It takes one vibration along the line for all those in the cell, and so is narrower than they would give wherever soft and stiff ones both take part. A cross-section is for direct capture by many phonons alone, into one final structure, and is the coefficient over √(3kT/m), with the density-of-states mass. It leaves out capture through excited or hydrogen-like states, other vibrations, Auger capture and light, so a real one can be far larger. The carrier is taken to be in its band, though many oxides trap holes by themselves. A host's atom between the sites, with an empty site beside it, has sometimes just swung aside by about 1 Å, with its bonds whole. A small v is a vacancy.", "notes_with_values_in_HSE06_unless_they_name_another_method": ["In this host HSE06 traps a hole with no defect, about 0.35 eV from its band's edge. So a defect binds one only by as much as its level is deeper than that."], "band_gap_eV": {"HSE06": 5.62, "DD-r²SCAN": 6.33, "HISS": 6.49, "r²SCAN": 4.47}, "level_above_valence_band_eV": {"HSE06": 3.37, "DD-r²SCAN": 3.64, "HISS": 3.73, "r²SCAN": 2.75}, "distance_between_the_minima_u½Å": {"HSE06": 1.98, "DD-r²SCAN": 1.99, "HISS": 2.02, "r²SCAN": 1.79}, "longest_move_of_an_atom_Å": {"HSE06": 0.14, "DD-r²SCAN": 0.14, "HISS": 0.14, "r²SCAN": 0.13}, "part_of_each_relaxation_energy_from_ions_beyond_the_cell_eV": 0.29, "states": [{"charge": 1, "net_spin_μB": 0, "structure_in_HSE06": "One Al lies on a 7-fold site of Zr, with 6 O at 1.90 to 2.11 Å. One W lies on a 7-fold site of Hf, with 7 O at 1.82 to 2.27 Å. Those two atoms are 4.20 Å apart.", "relaxation_energy_eV": {"HSE06": 0.97, "DD-r²SCAN": 1.0, "HISS": 1.06, "r²SCAN": 0.88}, "phonon_energy_meV": {"HSE06": 39, "DD-r²SCAN": 39, "HISS": 41, "r²SCAN": 40}, "Huang_Rhys_factor": {"HSE06": 21.0, "DD-r²SCAN": 22.0, "HISS": 23.0, "r²SCAN": 18.0}}, {"charge": 0, "net_spin_μB": 1, "structure_in_HSE06": "One Al lies on a 7-fold site of Zr, with 6 O at 1.90 to 2.11 Å. One W lies on a 7-fold site of Hf, with 7 O at 1.91 to 2.33 Å. Those two atoms are 4.21 Å apart.", "relaxation_energy_eV": {"HSE06": 0.98, "DD-r²SCAN": 1.02, "HISS": 1.09, "r²SCAN": 0.86}, "phonon_energy_meV": {"HSE06": 39, "DD-r²SCAN": 40, "HISS": 41, "r²SCAN": 40}, "Huang_Rhys_factor": {"HSE06": 21.0, "DD-r²SCAN": 22.0, "HISS": 23.0, "r²SCAN": 18.0}}], "electron_capture": {"reaction": "Al_Zr–W_Hf(+1) + e⁻ → Al_Zr–W_Hf(0)", "centre": "attractive", "energy_released_eV": {"HSE06": 2.25, "DD-r²SCAN": 2.69, "HISS": 2.77, "r²SCAN": 1.72}, "barrier_rests_on_an_extended_curve_in": "HSE06, DD-r²SCAN and HISS", "Marcus's_barrier_eV": {"HSE06": 0.42, "DD-r²SCAN": 0.7, "HISS": 0.67, "r²SCAN": 0.21}, "emitted_light_eV": {"HSE06": 1.27, "DD-r²SCAN": 1.67, "HISS": 1.68, "r²SCAN": 0.85}, "its_width_at_0_K_eV": {"HSE06": 0.52, "DD-r²SCAN": 0.53, "HISS": 0.55, "r²SCAN": 0.49}, "absorbed_light_that_frees_the_carrier_eV": {"HSE06": 3.22, "DD-r²SCAN": 3.69, "HISS": 3.83, "r²SCAN": 2.59}, "doubts_on_the_cross_section": "An attractive centre often captures much faster through its hydrogen-like states.", "direct_multiphonon_cross_section_at_300_K_cm²": {"HSE06": 8.4e-19, "DD-r²SCAN": 2.7e-21, "HISS": 6.2e-21, "r²SCAN": 8.1e-17}, "its_range_among_the_hybrids_in_decades": 2.5, "in_HSE06": {"coupling_eV_per_u½Å": 0.012, "coupling_taken_at": "Al_Zr–W_Hf(0)", "Sommerfeld_factor_at_300_K": 9.2, "coefficient_at_300_K_cm³_per_s": 7.3e-12, "cross_section_cm²": {"150 K": 4.1e-19, "450 K": 2.6e-18}, "its_activation_energy_near_300_K_eV": 0.06}}, "hole_capture": {"reaction": "Al_Zr–W_Hf(0) + h⁺ → Al_Zr–W_Hf(+1)", "centre": "neutral", "energy_released_eV": {"HSE06": 3.37, "DD-r²SCAN": 3.64, "HISS": 3.73, "r²SCAN": 2.75}, "Marcus's_barrier_eV": {"HSE06": 1.46, "DD-r²SCAN": 1.71, "HISS": 1.64, "r²SCAN": 1.02}, "emitted_light_eV": {"HSE06": 2.39, "DD-r²SCAN": 2.64, "HISS": 2.67, "r²SCAN": 1.87}, "its_width_at_0_K_eV": {"HSE06": 0.52, "DD-r²SCAN": 0.53, "HISS": 0.54, "r²SCAN": 0.5}, "absorbed_light_that_frees_the_carrier_eV": {"HSE06": 4.35, "DD-r²SCAN": 4.66, "HISS": 4.82, "r²SCAN": 3.61}, "doubts_on_the_cross_section": "In HSE06 the capture releases over three times its relaxation energy, where one vibration gives far too little, and other routes usually take over.", "direct_multiphonon_cross_section_at_300_K_cm²": {"HSE06": "under 1e-24", "DD-r²SCAN": "under 1e-24", "HISS": "under 1e-24", "r²SCAN": 7.7e-24}, "in_HSE06": {"coupling_eV_per_u½Å": 0.018, "coupling_taken_at": "Al_Zr–W_Hf(+1)", "Sommerfeld_factor_at_300_K": 1.0}}, "agreement_between_methods": {"the_level_lies": {"in the gap's upper half": "HSE06, DD-r²SCAN, HISS and r²SCAN"}, "the_lower_barrier_on_the_curves_is": {"the electron's": "HSE06, DD-r²SCAN, HISS and r²SCAN"}, "the_electron's_capture_is": {"inverted": "HSE06, DD-r²SCAN, HISS and r²SCAN"}, "the_hole's_capture_is": {"inverted": "HSE06, DD-r²SCAN, HISS and r²SCAN"}, "range_of_λ_among_the_hybrids_as_percent_of_its_mean": 10}, "atoms_in_HSE06": {"orbital_that_takes_the_carrier": "By Löwdin's projections at x = 0.5 and one k-point, which can make like atoms differ, it has 66% on W1 (mostly d), and 2% on the half of the atoms that is furthest from the defect.", "bonds_and_near_distances_that_change_most_Å_from_+1_to_0": ["O5–Hf2 2.472 → 2.325", "O1–Hf3 2.346 → 2.219", "O10–W1 2.032 → 2.121", "O1–W1 1.820 → 1.909", "Hf1–O2 2.248 → 2.159", "Zr1–O10 2.197 → 2.110"], "columns": "atom | place at x = 0, in Å from the defect's middle | move to x = 1, in Å | moments at x = 0 and 1, in μB | Bader charges likewise", "nearest_atoms": ["Al1 | -1.60 -0.08 1.36 | 0.00 0.01 0.01 | 0.00 0.00 | 2.59 2.59", "W1 | 1.60 0.08 -1.36 | 0.02 0.01 0.03 | 0.00 0.75 | 3.23 2.89", "O1 | 0.74 -1.39 -1.99 | -0.02 -0.08 0.05 | 0.00 0.03 | -1.20 -1.28", "O3 | -2.00 -0.98 2.98 | 0.00 0.01 0.01 | 0.00 0.00 | -1.47 -1.47", "O4 | -0.59 -1.49 0.54 | 0.01 0.01 0.02 | 0.00 0.00 | -1.47 -1.47", "O5 | 2.47 1.31 -2.56 | 0.07 0.08 0.03 | 0.00 0.03 | -1.27 -1.32", "O6 | 2.05 -0.88 0.29 | 0.06 -0.07 0.01 | 0.00 0.02 | -1.27 -1.30", "O7 | -3.16 -0.98 0.52 | 0.00 0.01 0.00 | 0.00 0.00 | -1.44 -1.44", "O8 | -2.21 1.21 -0.02 | -0.04 0.03 0.01 | 0.00 0.00 | -1.47 -1.47", "O9 | -0.14 0.98 2.27 | -0.01 0.00 0.00 | 0.00 0.00 | -1.46 -1.47", "O10 | 3.27 -0.89 -2.00 | 0.01 -0.07 -0.12 | 0.00 0.03 | -1.32 -1.34", "O11 | -2.70 1.34 2.46 | 0.00 0.00 0.01 | 0.00 0.00 | -1.43 -1.43", "O12 | 2.93 1.35 -0.13 | -0.02 -0.02 0.02 | 0.00 0.01 | -1.34 -1.34", "Zr1 | 3.90 0.02 -3.90 | -0.02 -0.01 0.01 | 0.00 0.01 | 2.74 2.73", "Hf1 | -1.08 2.38 -1.33 | 0.00 -0.01 0.00 | 0.00 0.01 | 2.79 2.79", "Hf2 | 4.25 2.46 -1.30 | -0.03 -0.03 -0.03 | 0.00 0.01 | 2.78 2.78", "Hf3 | -1.13 -2.57 -1.21 | 0.04 0.04 -0.01 | 0.00 0.01 | 2.78 2.78"]}, "curves_in_HSE06": {"columns": "x | Q in u½Å | the cell's energy in eV above its own minimum, of Al_Zr–W_Hf(+1) | of Al_Zr–W_Hf(0). Brackets mark a point that the curve leaves out, as one charge's electrons are changing their state there or before it, and a dash one that wasn't obtained.", "points": ["-1.86 | -3.67 | 2.611 | –", "-1.38 | -2.72 | 1.409 | –", "-0.91 | -1.80 | 0.607 | (2.377)", "-0.45 | -0.89 | 0.144 | 1.406", "0.00 | 0.00 | 0.000 | 0.693", "0.25 | 0.49 | 0.044 | 0.396", "0.50 | 0.99 | 0.173 | 0.178", "0.75 | 1.48 | 0.388 | 0.045", "1.00 | 1.98 | 0.685 | 0.000", "1.44 | 2.85 | 1.413 | 0.142", "1.91 | 3.77 | 2.452 | 0.603", "2.38 | 4.69 | 3.793 | 1.405", "2.86 | 5.66 | 5.496 | 2.608"]}, "host_crystal": {"primitive_cell_Å": ["0.0000 5.0511 0.0000", "-0.0077 0.0000 5.0781", "5.2654 0.0000 -0.0080"], "supercell_matrix": [[-2, 1, -1], [1, -2, -1], [-1, -2, 1]], "nearest_image_Å": 12.5, "means_over_directions_in_r²SCAN": {"optical_permittivity": 4.88, "static_permittivity": 23.6, "mean_longitudinal_optical_phonon_meV": 83}, "masses_of_one_band_and_valley_in_HSE06": {"electron": {"density_of_states": 1.8, "harmonic_mean": 1.8}, "hole": {"density_of_states": 2.5, "harmonic_mean": 1.7}}}, "run_times": ["HSE06 relaxation and search for lower electronic states in our DFT code, 3 runs (144 atoms): 36 to 48 s each on one H100.", "HSE06 in our DFT code: both charges' relaxations, the points of both curves, and the searches for lower electronic states (144 atoms): 232 s on one H100.", "HSE06 relaxation of the perfect supercell, and band edges in the primitive cell, in our DFT code (144 atoms): 24 s on one H200.", "HSE06 electron–phonon couplings with the band edges in our DFT code (144 atoms): 148 s on one H100.", "DD-r²SCAN in our DFT code: both charges' relaxations, the points of both curves, and the searches for lower electronic states (144 atoms): 286 s on one H100.", "DD-r²SCAN relaxation of the perfect supercell, and band edges in the primitive cell, in our DFT code (144 atoms): 24 s on one H200.", "HISS in our DFT code: both charges' relaxations, the points of both curves, and the searches for lower electronic states (144 atoms): 412 s on one H100.", "HISS relaxation of the perfect supercell, and band edges in the primitive cell, in our DFT code (144 atoms): 34 s on one H200.", "r²SCAN in our DFT code: both charges' relaxations, the points of both curves, and the searches for lower electronic states (144 atoms): 1,063 s on 32 vCPUs (AMD EPYC 9755).", "r²SCAN relaxation of the perfect supercell, and band edges in the primitive cell, in our DFT code (144 atoms): 17 s on 32 vCPUs (AMD EPYC)."]}